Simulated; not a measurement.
{"title": "H(g) + NH₂* → NH* + H₂(g), at a surface Si atom at a step's edge on otherwise H-covered 4H-SiC(000-1) with bilayer steps", "sort": "abstraction by a radical", "process": "epitaxy on 4H-SiC from the vapour, or its doping, pretreatment or contamination", "equation": "H(g) + NH₂* → NH* + H₂(g)", "surface": "H-covered 4H-SiC(000-1) with bilayer steps: the face that ends in C, with a strip of the top bilayer, four zigzag chains wide, that runs along ⟨11-20⟩ and repeats every eight. The slab is two atomic layers thinner between the strips. The site is at the edge that ends in atoms with one dangling bond each. At the other edge, a top atom of Si is bonded to the lower terrace, and one of C bears two H. The terraces are far narrower than an off-axis wafer's, and only one of the polytype's two sorts of bilayer is on top. Each dangling bond bears H, except at the reacting site. The site is two neighbouring atoms of a step's edge (Si and Si), of which the first bears NH₂ and the second H. The step takes place at the first of those two atoms. In the equation, * marks a group on the surface.", "molecules": ["atomic hydrogen"], "series": [{"series": "abstraction by a radical, as the face changes (reaction: H(g) + NH₂* → NH* + H₂(g); crystal: 4H-SiC; cover of the other sites: H; other atom's group: H)", "what_changes": "the face", "here": "(000-1) with bilayer steps, at a surface Si atom at a step's edge"}, {"series": "abstraction by a radical, as the reaction changes (crystal: 4H-SiC; face: (000-1) with bilayer steps; cover of the other sites: H; other atom's group: H; at a surface Si atom at a step's edge)", "what_changes": "the reaction", "here": "H(g) + NH₂* → NH* + H₂(g)"}], "method": {"slab": "The slab has 6 atomic layers, and was built at the bulk's r²SCAN+rVV10 lattice constants. Its lowest two layers are held, as is the underside's ending of H. The top's reconstruction and cover were chosen, and weren't tested against others. For this record DFT relaxed all but the 96 held atoms of the slab's 234 (Si₈₀C₈₀H₇₃N), in a periodic cell of 12.30 by 21.30 Å at 90° (2.62 nm²) that is 22.5 Å high.", "dft": "Plane-wave PAW DFT in our DFT code, with a cutoff of 510 eV (around which the plane waves fade out), the single k-point (0.25, 0.25), Gaussian smearing of 0.02 eV and a dipole correction. Each gas is one molecule in a box, at the same cutoff. Structures were converged on r²SCAN+rVV10's own forces, to 0.03 eV/Å unless a doubt says otherwise, by our optimiser, in which a learned potential only chooses the next point. Each energy is then a single point with a search for lower electronic states, magnetic ones included. The values in HSE06-D3(BJ), rev-vdW-DF2 and RPBE are such single points on r²SCAN+rVV10's structures, and not those methods' own minima or saddles. RPBE has no dispersion term, so can put a state that dispersion binds, as it does a large adsorbed molecule, far too high.", "search": "Paths were searched with the potential PET-MAD (PET-MAD-S 1.6, learned from r²SCAN without spin), with D3(BJ) added. From 2 choices of reacting atoms it relaxed 295 poses with the bonds half made, tried to climb from 15 of them to saddles, and drove the bonds from 30 other starts, and found 6 paths, repeats included. One of the lowest paths was then tried in DFT. A path, or another reaction altogether, may exist.", "zero_point_terms": "They are harmonic, from the vibrations of 5 atoms at and around the reacting bonds, with all the others held. Each is for r²SCAN+rVV10's own states, and needn't suit a method whose value is between others.", "warnings": "The optimiser's points go through the program's interface for dynamics, which can warn of a trajectory's energy whenever the search jumps to an unrelated structure. A real change of electronic state at a given structure shows against its single point, and is then listed as a doubt."}, "known_errors": ["This sort of step missed our check against measurements. Against 3 measured activation energies for an H atom to take hydrogen from silicon or diamond, with zero-point terms added and the lowest of our mechanisms for each, r²SCAN+rVV10 was off by 0.15 eV on average (131% of their mean size), and too low in each. Most of that error is diamond's, as silicon has almost no barrier.", "In 94 random steps of this kind, a second search with two to four times the tries found a path more than 0.1 eV lower, or one with no barrier, in 6, where barriers averaged 1.0 eV. Six slower ones hadn't ended, and neither search can find a mechanism that wasn't among its routes.", "On our structures, mostly of non-metals, VASP's single points repeated 133 of r²SCAN+rVV10's barriers to 0.008 eV on average (1% of their mean size), and 159 reaction energies to 0.012 eV (1%). A finer k-mesh moved such values by under 0.01 eV on average (under 1%), and by 0.17 eV at most.", "Energies are electronic ones, extrapolated to no smearing, with no zero-point, thermal or entropy terms and no spin–orbit coupling. They hold for this slab and coverage, and the slab's size wasn't varied for this case."], "doubts": ["Some of these results are doubtful; see the notes after them."], "reacting_bonds": {"where_the_product's_search_began": "the radical bonds to the H atom", "bonds_to_form": ["H235–H234"], "bonds_to_break": ["N232–H234"]}, "outcome": "No path for this step was found, so the barrier is unknown. One search ended thus: “It reacted in another way first.” The product is the lowest that a separate search with the potential found, relaxed by DFT.", "values": [{"quantity": "barrier", "definition": "No path was found.", "eV": null}, {"quantity": "reaction energy", "definition": "The energy of the products apart less that of the reactants apart. It's negative where the step releases energy.", "eV": {"r²SCAN+rVV10": 0.13, "HSE06-D3(BJ)": 0.34, "rev-vdW-DF2": 0.05, "RPBE": 0.03}, "agreement": "The slab's 3 methods with dispersion agree on the sign, and span 0.29 eV, or 223% of r²SCAN+rVV10's value.", "zero_point_term_to_add_eV": {"r²SCAN+rVV10": -0.09}}], "states": {"about": "All of these are r²SCAN+rVV10's, unless a key names another method. An atom's number is its place in the cell, and a bonded neighbour is any atom within about 1.3 times the sum of the covalent radii, which at a saddle can be a mere contact. Stiff vibrations are the harmonic ones above 1300 cm⁻¹, of the atoms around the reacting bonds alone. Atoms' moments are Hirshfeld's. A slab's gap and edges are those of the whole thin slab at its k-points, surface states and underside included, so they aren't the material's own. Those points omit Γ, so they can overstate even the slab's gap, and serve only to compare states. Where a molecule has no bound empty level, its LUMO is a state of its box. The dipole is the whole cell's, and is positive where its positive end is on top.", "in_order": [{"state": "the surface before the step", "is": "a minimum", "lengths_Å": {"N232–H234": 1.01}, "stiff_vibrations_per_cm": [1560, 3571, 3670], "bonded_neighbours_Å": {"N232": "H234 1.01, H233 1.01, Si19 1.72", "H234": "N232 1.01"}, "bader_charges_e": {"N232": -1.57, "H234": 0.38}, "gap_eV": {"r²SCAN+rVV10": 3.29, "HSE06-D3(BJ)": 3.9}, "band_edges_from_the_vacuum_eV": {"r²SCAN+rVV10": {"highest_filled": -4.53, "lowest_empty": -1.24}, "HSE06-D3(BJ)": {"highest_filled": -4.93, "lowest_empty": -1.03}}, "dipole_e_Å": 2.51}, {"state": "the arriving gas", "is": "an atom of H", "bonded_neighbours_Å": {"H235": "none"}, "bader_charges_e": {"H235": 0.0}, "moments_muB": {"molecule": 1.0, "H235": 1.0}}, {"state": "the surface after the step", "is": "a minimum", "stiff_vibrations_per_cm": [3432], "bonded_neighbours_Å": {"N232": "H233 1.02, Si19 1.76"}, "bader_charges_e": {"N232": -1.21}, "moments_muB": {"cell": 1.0, "N232": 0.77}, "gap_eV": {"r²SCAN+rVV10": 0.96, "HSE06-D3(BJ)": 1.8}, "band_edges_from_the_vacuum_eV": {"r²SCAN+rVV10": {"highest_filled": -4.47, "lowest_empty": -3.51}, "HSE06-D3(BJ)": {"highest_filled": -4.87, "lowest_empty": -3.06}}, "dipole_e_Å": 2.59}, {"state": "the leaving gas", "is": "a molecule of H₂", "lengths_Å": {"H235–H234": 0.74}, "stiff_vibrations_per_cm": [4429], "bonded_neighbours_Å": {"H234": "H235 0.74", "H235": "H234 0.74"}, "bader_charges_e": {"H234": 0.0, "H235": 0.0}, "homo_lumo_gap_eV": {"r²SCAN+rVV10": 10.91, "HSE06-D3(BJ)": 11.49}}]}, "structures": {"about": "Positions in Å of the reacting groups and the atoms that hold them, with the vacuum along +z. The slab is periodic in its plane, so two bonded atoms may be printed a cell apart. The minima and saddles are r²SCAN+rVV10's.", "the surface before the step": "Si19 6.15 8.87 12.58; N232 6.15 7.38 13.44; H233 5.31 6.84 13.60; H234 6.98 6.84 13.59", "the surface after the step": "Si19 6.15 8.88 12.53; N232 6.15 7.26 13.21; H233 6.14 7.31 14.24"}, "notes_on_the_results": {"doubts": ["One of the potential's lowest adsorbed complexes reacted as DFT relaxed it, by this step or another, so there may be a way with no barrier, or a deeper well before the saddle."]}, "run_times": ["relaxations with the learned potential PET-MAD and D3(BJ) (234 atoms): 121 s on 8 vCPUs (AMD EPYC).", "search for the step's paths with the learned potential PET-MAD and D3(BJ), 2 runs (235 atoms): 7,599 to 9,781 s each on 16 vCPUs (AMD EPYC, Intel Xeon).", "r²SCAN+rVV10 relaxation in our DFT code, with the learned potential PET-MAD choosing the steps, 6 runs (233 to 235 atoms): 113 to 1,113 s each on 16 vCPUs (AMD EPYC, Intel Xeon).", "r²SCAN+rVV10 single point in our DFT code, with a search for lower electronic states, 6 runs (233 to 235 atoms): 179 to 1,320 s each on 16 vCPUs (AMD EPYC, Intel Xeon).", "r²SCAN+rVV10 relaxation of a molecule in our DFT code, with the learned potential PET-MAD choosing the steps, 3 runs (1 to 2 atoms): 12 to 35 s each on 8 vCPUs (AMD EPYC).", "r²SCAN+rVV10 single point of a molecule in our DFT code, with a search for lower electronic states, 3 runs (1 to 2 atoms): 14 to 34 s each on 8 vCPUs (AMD EPYC).", "r²SCAN+rVV10 search for saddles and their ends in our DFT code, with the learned potential PET-MAD choosing the steps, 3 runs (235 atoms): 4,637 to 13,544 s each on 16 vCPUs (AMD EPYC, Intel Xeon).", "search for the lowest product with the learned potential PET-MAD and D3(BJ), 2 runs (235 atoms): 562 to 603 s each on 16 vCPUs (AMD EPYC).", "rev-vdW-DF2 single point of a molecule in our DFT code, with a search for lower electronic states, 3 runs (1 to 2 atoms): 10 to 18 s each on 8 vCPUs (AMD EPYC, Intel Xeon).", "RPBE single point of a molecule in our DFT code, with a search for lower electronic states, 3 runs (1 to 2 atoms): 7 to 8 s each on 8 vCPUs (AMD EPYC, Intel Xeon).", "HSE06-D3(BJ) single point of a molecule in our DFT code, with a search for lower electronic states, 3 runs (1 to 2 atoms): 8 to 13 s each on 8 vCPUs (AMD EPYC, Intel Xeon).", "rev-vdW-DF2 single point in our DFT code, with a search for lower electronic states, 4 runs (233 to 234 atoms): 97 to 181 s each on 16 vCPUs (AMD EPYC, Intel Xeon).", "RPBE single point in our DFT code, with a search for lower electronic states, 4 runs (233 to 234 atoms): 70 to 145 s each on 16 vCPUs (AMD EPYC, Intel Xeon).", "HSE06-D3(BJ) single point in our DFT code, with a search for lower electronic states, 3 runs (233 to 234 atoms): 24 to 29 s each on one H200.", "r²SCAN+rVV10 force constants by finite differences in our DFT code, 4 runs (233 to 234 atoms): 507 to 1,198 s each on 16 vCPUs (AMD EPYC, Intel Xeon).", "r²SCAN+rVV10 force constants by finite differences in our DFT code, 3 runs (1 to 2 atoms): 24 to 32 s each on 8 vCPUs (AMD EPYC, Intel Xeon).", "HSE06-D3(BJ) single point in our DFT code, with a search for lower electronic states (233 atoms): 26 s on one H100."]}